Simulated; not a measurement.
{"formula": "Tl2MgNpS4", "space_group": "P2/m", "property": "magnetic ground state among collinear orders", "method": {"name": "r²SCAN+rVV10", "program": "dft", "known_error": "On compounds of Ce, Yb and the actinides in our tests, it told rightly whether a magnet has a net moment or is an antiferromagnet in 29 of 41, and gave moments to 30 of 43 that have no magnetic order."}, "notes": ["The moments are spins alone, and a site's is that within a sphere whose radius is about 0.4 of its atom's shortest bond.", "A label such as S1 counts that element's sites, in the structure's order.", "The values with spin–orbit coupling rest on a further run, with no atom moved and the spins started along c. All the others leave it out. A small change in an actinide's spin doesn't show that the coupling matters little.", "A partly filled 5f shell has several states in r²SCAN, and a calculation can end in one that is up to 0.1 eV per atom above the lowest, with another gap and another ranking of the magnetic orders.", "The moments on neptunium are the spins alone, without the orbital moment, which opposes the spin and is usually as large or larger. The real moments on neptunium, and their order, may be quite different, or they may vanish.", "r²SCAN puts the filled 5f levels of neptunium too high and the empty ones too low, so the real gap may be much wider than r²SCAN's."], "caution": "Some of these results are doubtful; see the notes after them.", "values": {"magnetic_order": "antiferromagnetic", "kind_of_order_is_decided_in_this_method": true, "net_moment_μB_per_formula_unit": 0.0, "site_moments_μB": {"Np": [2.93, -2.93], "S1": [0.04, -0.04], "S2": [0.04, -0.04]}, "with_spin_orbit": {"sizes_of_spin_moments_μB": {"Np": 2.77}}, "without_it_on_the_same_k_points": {"sizes_of_spin_moments_μB": {"Np": 2.93}}, "list_of_orders": [{"order": "the ground state's order (spins opposed in none of the Np–Np pairs at 3.96 Å, none at 6.64 Å and all at 7.80 Å)", "energy_meV_per_magnetic_atom": -2.6}, {"order": "spins opposed in none of the Np–Np pairs at 3.96 Å, all at 6.64 Å and none at 7.80 Å", "energy_meV_per_magnetic_atom": -1.1}, {"order": "spins opposed in all of the Np–Np pairs at 3.96 Å, all at 6.64 Å and none at 7.80 Å", "energy_meV_per_magnetic_atom": -0.5}, {"order": "spins opposed in none of the Np–Np pairs at 3.96 Å, all at 6.64 Å and all at 7.80 Å", "energy_meV_per_magnetic_atom": -0.2}, {"order": "parallel spins", "energy_meV_per_magnetic_atom": 0}]}, "structure": {"cell": {"a": 6.636, "b": 3.964, "c": 7.799, "beta": 106.96}, "sites": [["Tl", "1a", 0, 0, 0], ["Tl", "1e", 0.5, 0.5, 0], ["Mg", "1f", 0, 0.5, 0.5], ["Np", "1g", 0.5, 0, 0.5], ["S", "2m", 0.2287, 0, 0.691], ["S", "2n", 0.2628, 0.5, 0.3011]], "relaxed_in": "r²SCAN+rVV10", "starting_structure": "a calculated one from the Alexandria database"}, "ground_state": {"method": "r²SCAN+rVV10", "program": "dft", "energy_above_hull_meV_per_atom": 31}, "notes_on_the_results": {"notes": ["By their coarse meshes of k-points, the list's energies can be several meV off.", "Spins are parallel out to 7.73 Å, and opposed in all of the Np–Np pairs at 7.80 Å and in none at 7.93 Å. The spins form alternating (001) layers, 7.5 Å apart.", "This is the lowest state found from nine collinear starts. The list's distances and energies, per Np, are from rougher runs with fewer k-points, on the structure relaxed from parallel spins. With the full k-points, and relaxed only where that promised a gain, this state lies 2.4 meV per Np below parallel spins. Relaxing this order promised next to no gain, so its structure is the one to which the parallel start relaxed. The list leaves out further states, from +1.1 up."]}}